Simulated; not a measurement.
{"formula": "MgPd3Sn3", "space_group": "R-3", "property": "relaxed structure and formation energy", "method": {"name": "r²SCAN", "program": "dft", "known_error": "On alloys and other crystals with few anions or none in our tests, it missed measured formation enthalpies by 0.05 eV per atom and volumes by 1.5% on average. Its competing phases and elements may have used any of our builds. Put on one zero, their energies agreed within 0.13 meV per atom in nine of ten, but about one magnetic run in fifty ended in another state."}, "notes": ["A learned potential took the relaxation's first steps, and DFT finished it. No distortion of lower symmetry was looked for, except any that an order of spins or orbitals brings, so the crystal may be unstable against one.", "The values with spin–orbit coupling rest on a further run, with no atom moved. All the others leave it out.", "The hull is built from a list of measured and predicted phases of these elements, in the same method. Most of those were relaxed by a learned potential and then loosely by DFT, which in a few left the potential's cell as it was.", "In our tests the cohesive energies of 22 transition metals missed by 0.4 eV per atom on average, and a compound carries its elements' errors in proportion.", "The states at the Fermi level are averaged over about 0.1 eV.", "The formation energy is relative to hcp Mg, fcc Pd (ferromagnetic in r²SCAN, unlike the real metal; the moments lower that metal by about 10 meV per Pd atom) and grey Sn.", "Our list of phases has no other structure of this formula, so none was compared.", "r²SCAN puts grey tin, the reference for Sn, about 0.1 eV per atom too far below white tin, the metal (against the real difference in Mehl et al., arXiv:2010.07168). So a metal's formation energy can be about 0.1 eV too high for each Sn atom, as our fit to measured intermetallics also finds, with a wide scatter. That changes its energy above the hull only where elemental Sn is a competing phase."], "structure": {"cell": {"a": 7.878, "c": 16.112}, "sites": [["Mg", "6c", 0, 0, 0.1676], ["Pd", "18f", 0.0017, 0.3427, 0.4458], ["Sn", "18f", 0.0048, 0.3195, 0.6119]], "relaxed_in": "r²SCAN", "before_relaxation": {"source": "a calculated one from the Alexandria database", "space_group": "R-3", "cell": {"a": 7.955, "c": 16.258}, "sites": [["Mg", "6c", 0, 0, 0.1681], ["Pd", "18f", 0.0024, 0.3455, 0.4454], ["Sn", "18f", 0.0061, 0.3166, 0.6113]]}}, "values": {"formation_energy_eV_per_atom": -0.495, "energy_above_hull_meV_per_atom": 45, "cohesive_energy_eV_per_atom": 3.89, "band_gap_eV": 0.0, "states_at_fermi_level_per_eV_per_atom": 0.25, "unenhanced_sommerfeld_coefficient_mJ_per_K2_per_mol_of_atoms": 0.6, "density_g_per_cm3": 8.05, "volume_Å3_per_atom": 20.62, "magnetic_order": "none", "formation_energy_with_spin_orbit_eV_per_atom": -0.489, "band_gap_with_spin_orbit_eV": 0.0, "states_at_fermi_level_with_spin_orbit_per_eV_per_atom": 0.26, "dimensions_of_bonding": 3, "is_polar": false, "nearest_neighbours_Å": {"Pd–Sn": 2.68, "Mg–Pd": 2.72}, "neighbours": {"Mg": "6 Pd (3 at 2.72 and 3 at 2.75 Å) and 6 Sn (3 at 3.23 and 3 at 3.25 Å)", "Pd": "5 Sn at 2.68 to 2.84 Å, 2 Mg at 2.72 and 2.75 Å and 3 Pd (1 at 3.04 and 2 at 3.21 Å)", "Sn": "5 Pd at 2.68 to 2.84 Å, 3 Sn (1 at 3.12 and 2 at 3.20 Å) and 2 Mg at 3.23 and 3.25 Å"}, "lowest_mixture_of_other_formulas": [{"formula": "MgPd2Sn2", "space_group": "Pmmn", "share_of_atoms": 0.714, "formation_energy_eV_per_atom": -0.554, "structure_is_from": "Alexandria"}, {"formula": "PdSn", "space_group": "Pnma", "share_of_atoms": 0.286, "formation_energy_eV_per_atom": -0.503, "structure_is_from": "the Materials Project"}], "energy_above_that_mixture_meV_per_atom": 45}, "notes_on_the_results": {"notes": ["No lower state came from starting with parallel spins.", "Its electrons could fill whole bands, but these overlap the next by at least 1.86 eV."]}, "run_times": {"relaxation_and_ground_state": ["The learned potential PET-MAD, first guess at the structure, which DFT may not use (14 atoms): 15 s on 4 vCPUs (AMD EPYC).", "r²SCAN single point, 2 runs (14 atoms): 17 s (5×5×5 k-mesh, light settings) and 22 s (50 k-points, spin-polarised) on 4 vCPUs (Intel Xeon).", "r²SCAN single point, 3 runs (14 atoms): from 11 s (5×5×5 k-mesh, spin-polarised, light settings) to 15 s (324 k-points) on 16 vCPUs, summing to 38 s.", "r²SCAN relaxation (14 atoms, 162 k-points, 4 steps): 16 s on 16 vCPUs (Intel Xeon).", "r²SCAN single point with band energies (14 atoms, 162 k-points, bands at 134 k-points): 33 s on 16 vCPUs (Intel Xeon).", "r²SCAN single point with density of states (14 atoms, 4×4×4 k-mesh, 8×8×8 k-mesh for the density of states): 19 s on 16 vCPUs (Intel Xeon).", "r²SCAN+SOC single point with density of states (14 atoms, 4×4×4 k-mesh, 8×8×8 k-mesh for the density of states): 53 s on 16 vCPUs (Intel Xeon).", "Together these used 46 vCPU-minutes."]}}